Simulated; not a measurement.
{"formula": "CaMg2F6", "space_group": "C2/m", "property": "surface energy and band edges", "of": {"face": "(1 1 0)", "termination": "F, with F at 0.19 Å and Mg at 0.61 Å beneath it as cut"}, "method": {"name": "r²SCAN on a slab, with HSE06 for the band edges that are marked so", "program": "dft", "known_error": "In our tests on ten faces, ionisation energies were on average 0.4 eV off in HSE06 and 0.8 in r²SCAN, and up to 1.1 and 1.7 too low (MgO), and seven faces' affinities 0.3 and 0.4 eV off on average, and up to 0.9 and 1.2; the surface energy is untested."}, "notes": ["The band edges are the crystal's own, and leave out the face's states in the gap.", "The cut breaks 6.0 Ca–F (2.33 Å) and 6.0 Mg–F (1.95 Å) bonds per nm², for the two new faces together.", "The slab is bare and stoichiometric. A learned potential (PET-OMat) chose its cut and starting positions, from which r²SCAN relaxed it, with its middle held. A reconstruction may have been missed.", "The remaining notes are on the crystal's structure and ground state.", "The gap of a halide in r²SCAN is typically 25 to 35% too narrow, by our tests."], "caution": "Some of these results are doubtful; see the notes after them.", "structure": {"cell": {"a": 9.929, "b": 3.816, "c": 7.023, "beta": 118.04}, "sites": [["Ca", "2a", 0, 0, 0], ["Mg", "4i", 0.1732, 0, 0.5976], ["F", "4i", 0.0158, 0, 0.69], ["F", "4i", 0.2926, 0, 0.4208], ["F", "4i", 0.3482, 0, 0.8833]], "relaxed_in": "r²SCAN", "starting_structure": "a calculated one from the Alexandria database", "slab": {"atoms": 45, "thickness_A": 17.5, "surface_cell": {"a": 5.32, "b": 6.7, "gamma": 109.5}}}, "values": {"surface_energy_J_per_m2": 0.59, "ionisation_energy_eV": 9.24, "electron_affinity_eV": 1.28, "ionisation_energy_hse06_eV": 10.34, "electron_affinity_hse06_eV": 0.99, "gap_at_face_eV": 7.4, "filled_surface_states_above_valence_top_eV": 0.56, "tensile_surface_stress_averaged_over_directions_N_per_m": 0.9, "outer_atoms_move_out_from_slab_middle_A": {"F": -0.17}}, "ground_state": {"method": "r²SCAN", "program": "dft", "energy_above_hull_meV_per_atom": 41, "magnetic_order": "none"}, "notes_on_the_results": {"notes": ["The gap is wider than any in our tests, so the band edges may be off by more than in those."]}, "run_times": {"this_property": ["The learned potential PET-OMat, first guess at the structure, which DFT may not use (9 atoms): 6 s on 4 vCPUs (AMD EPYC).", "The learned potential PET-OMat, screening and relaxations of candidate slabs, 3 runs (at most 128 atoms): from 38 s (1 face) to 3.8 min (13 faces) on 16 vCPUs, summing to 5.2 min.", "r²SCAN relaxation in a fixed cell (27 atoms, 12 k-points, cell with vacuum, 5 steps): 25 s on 4 vCPUs (AMD EPYC).", "r²SCAN single point, 4 runs: from 5 s (9 atoms, 108 k-points) to 28 s (27 atoms, 12 k-points, cell with vacuum) on 4 vCPUs, summing to 54 s.", "r²SCAN relaxation in a fixed cell, 5 runs (cell with vacuum): from 18 s (27 atoms, 15 k-points, 6 steps) to 37 s (81 atoms, 6 k-points, 6 steps) on 16 vCPUs (Intel Xeon), summing to 2.5 min.", "r²SCAN single point, 4 runs (cell with vacuum): from 24 s (45 atoms, 12 k-points) to 33 s (81 atoms, 9 k-points) on 16 vCPUs (Intel Xeon), summing to 1.9 min.", "r²SCAN single point, 4 runs (cell with vacuum): from 23 s (27 atoms, 6 k-points) to 53 s (54 atoms, 4 k-points) on 4 vCPUs (Intel Xeon), summing to 2.5 min.", "r²SCAN single point with band energies, 3 runs (cell with vacuum): from 53 s (45 atoms, 12 k-points, bands at 29 k-points) to 61 s (81 atoms, 9 k-points, bands at 17 k-points) on 16 vCPUs (Intel Xeon), summing to 2.8 min.", "r²SCAN single point with band energies, 2 runs (9 atoms, bands at 1 k-point): 6 s (50 k-points) and 8 s (81 k-points) on 4 vCPUs (Intel Xeon).", "HSE06 single point with band energies (9 atoms, 50 k-points, bands at 3 k-points): 7 s on 16 vCPUs (AMD EPYC 9R45).", "HSE06 single point, 3 runs (cell with vacuum): from 45 s (27 atoms, 6 k-points) to 55 s (27 atoms, 8 k-points) on 16 vCPUs (Intel Xeon), summing to 2.5 min.", "Together these used 4.3 vCPU-hours.", "These runs were for 3 cuts of its faces together."]}}